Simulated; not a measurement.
{"material": "amorphous Ba₀.₈La₀.₂O₁.₁ on Si", "family": "amorphous insulators on silicon, germanium and other cubic channels", "design": {"channel": "Si", "host": "Ba", "guest": "La", "share": 0.2, "nitrogen": 0}, "what": "one periodic stack of amorphous Ba₀.₈La₀.₂O₁.₁ and Si(001), with two interfaces", "formula": "Ba40La10O71Si88", "method": "A stack is periodic, with two abrupt interfaces on Si(001), and has no native oxide, interlayer, hydrogen or fixed charge. The insulator has just enough extra anions to take the electrons of the faces' cut bonds. The insulator was melted and quenched between the faces by the learned potential PET-MAD, with every mass set to 25 u, under restraints that keep the channel whole, its back bonds free of anions, the anions apart and the film unpolarised. Then r²SCAN relaxed it for up to about eight steps at one k-point, with the channel's inner planes held, and lined up the two sides by the potentials at their atoms. The insulator's edges are medians over 6 cells of the glass alone, which PET-MAD quenched and r²SCAN relaxed. They are from PBE0 with 1/ε∞ of exact exchange, in one snapshot of PET-MAD's zero-point and 300 K vibrations. The channel's edges are HSE06's at r²SCAN's lattice, with the valence edge raised as spin–orbit coupling raises r²SCAN's. The code is our DFT code, but for the channel's lattice and spin–orbit shift and the glass's ε∞, which are VASP's.", "check_against_measurements": {"summary": "This method failed its check, against internal photoemission from one group on 12 channels and photoemission from seven groups on silicon. Between channels, a change in the insulator's conduction edge over the channel's valence edge was 0.68 eV off (root mean square), where 0.5 was allowed and predicting no change gives 0.70. A change of insulator was 0.69 eV off for electrons, against 0.64, and 0.87 for holes, against 0.92. Without silica, both were about twice as far off as predicting no change. Against internal photoemission, the conduction edges of insulators other than silica lay 0.5 eV too low on silicon, on average, and 0.5 eV too high on germanium. Barriers for holes were 0.7 eV too high on average, and Al₂O₃'s and HfO₂'s on silicon 0.9 to 2.3 eV too high. Nine of the alloy channels weren't compared, SiGe among them. The channel's gap, which the barrier for electrons subtracts, is unchecked, as are the density, the permittivity and the bonds.", "properties": {}}, "caveats": ["The potential feels no long-range field, and it sets where the ions near the interface end up, and so the interface's dipole. Melting eight pairs again in r²SCAN moved their mean barriers by up to 0.7 eV, and the standard errors leave that out.", "A stack has a gap if r²SCAN gives it over 0.3 eV at its one k-point. The others are averaged in, and the mean is unsound if they are the majority.", "By our own rule, a cell is partly crystallised if its cations' strongest Bragg peak is over half a perfect crystal's. Glassy ones have 0.15 to 0.4 of it, and some lie between.", "The hybrid's gaps of these glasses can miss those of real films by about 2 eV either way. Silica's is 9.9 eV against a measured 8.9 (Afanas'ev and Stesmans, 2000)."], "this_stack": {"electron_barrier_ev": 0.844, "hole_barrier_ev": 2.243, "r2scan_gap_at_one_k_point_ev": 0.938}, "mean_of_all_stacks": {"electron_barrier_ev": 1.065, "hole_barrier_ev": 2.023, "percent_with_a_gap": 60.0}, "partly_crystallised": false, "strongest_bragg_peak_of_the_cations": 0.225, "mean_atom_of_the_channel_faces": {"bonds_to_insulator_anions": 2.0, "bonds_to_insulator_cations": 0.0, "bonds_along_the_face": 0.0, "share_with_under_four_bonds": 0.0}, "largest_force_left_ev_angstrom": 0.072, "quench_ps": 13.8, "structure_from_learned_potential": {"lattice_angstrom": [[10.88, 0.0, 0.0], [0.0, 10.88, 0.0], [0.0, 0.0, 38.527]], "sites_fractional": [["Si", 0.0232, 0.0288, 0.3566], ["Si", 0.2386, 0.2292, 0.3546], ["Si", 0.9787, 0.483, 0.3534], ["Si", 0.2779, 0.7758, 0.3567], ["Si", 0.479, 0.9906, 0.3538], ["Si", 0.7782, 0.2642, 0.352], ["Si", 0.5162, 0.5304, 0.3518], ["Si", 0.7317, 0.7354, 0.3502], ["Si", 0.1291, 0.3768, 0.3201], ["Si", 0.3719, 0.124, 0.3169], ["Si", 0.1278, 0.8786, 0.3215], ["Si", 0.3739, 0.635, 0.3177], ["Si", 0.624, 0.3741, 0.3198], ["Si", 0.8841, 0.125, 0.3173], ["Si", 0.6231, 0.8824, 0.3182], ["Si", 0.8766, 0.6257, 0.3173], ["Si", 0.0051, 0.2541, 0.2825], ["Si", 0.2476, 0.998, 0.2825], ["Si", 0.0041, 0.7538, 0.2839], ["Si", 0.2509, 0.5021, 0.2836], ["Si", 0.5003, 0.2507, 0.2832], ["Si", 0.7524, 0.0025, 0.283], ["Si", 0.5021, 0.7542, 0.282], ["Si", 0.749, 0.4991, 0.2827], ["Si", 0.125, 0.125, 0.2471], ["Si", 0.375, 0.375, 0.2471], ["Si", 0.125, 0.625, 0.2471], ["Si", 0.375, 0.875, 0.2471], ["Si", 0.625, 0.125, 0.2471], ["Si", 0.875, 0.375, 0.2471], ["Si", 0.625, 0.625, 0.2471], ["Si", 0.875, 0.875, 0.2471], ["Si", 0.0, 0.0, 0.2118], ["Si", 0.25, 0.25, 0.2118], ["Si", 0.0, 0.5, 0.2118], ["Si", 0.25, 0.75, 0.2118], ["Si", 0.5, 0.0, 0.2118], ["Si", 0.75, 0.25, 0.2118], ["Si", 0.5, 0.5, 0.2118], ["Si", 0.75, 0.75, 0.2118], ["Si", 0.125, 0.375, 0.1765], ["Si", 0.375, 0.125, 0.1765], ["Si", 0.125, 0.875, 0.1765], ["Si", 0.375, 0.625, 0.1765], ["Si", 0.625, 0.375, 0.1765], ["Si", 0.875, 0.125, 0.1765], ["Si", 0.625, 0.875, 0.1765], ["Si", 0.875, 0.625, 0.1765], ["Si", 0.0, 0.25, 0.1412], ["Si", 0.25, 0.0, 0.1412], ["Si", 0.0, 0.75, 0.1412], ["Si", 0.25, 0.5, 0.1412], ["Si", 0.5, 0.25, 0.1412], ["Si", 0.75, 0.0, 0.1412], ["Si", 0.5, 0.75, 0.1412], ["Si", 0.75, 0.5, 0.1412], ["Si", 0.125, 0.125, 0.1059], ["Si", 0.375, 0.375, 0.1059], ["Si", 0.125, 0.625, 0.1059], ["Si", 0.375, 0.875, 0.1059], ["Si", 0.625, 0.125, 0.1059], ["Si", 0.875, 0.375, 0.1059], ["Si", 0.625, 0.625, 0.1059], ["Si", 0.875, 0.875, 0.1059], ["Si", 0.0026, 0.001, 0.0705], ["Si", 0.2514, 0.2482, 0.0708], ["Si", 0.9988, 0.504, 0.0705], ["Si", 0.2499, 0.7481, 0.0697], ["Si", 0.5024, 0.0013, 0.0704], ["Si", 0.7507, 0.2477, 0.0698], ["Si", 0.5037, 0.4977, 0.0696], ["Si", 0.7507, 0.748, 0.0695], ["Si", 0.1304, 0.3809, 0.0374], ["Si", 0.3812, 0.1292, 0.0347], ["Si", 0.1255, 0.877, 0.0342], ["Si", 0.3764, 0.6214, 0.0342], ["Si", 0.628, 0.3708, 0.033], ["Si", 0.8834, 0.1282, 0.0346], ["Si", 0.6295, 0.8793, 0.0345], ["Si", 0.8722, 0.6211, 0.0327], ["Si", 0.9971, 0.2761, 0.0012], ["Si", 0.2773, 0.9852, 0.0006], ["Si", 0.9795, 0.7687, 0.9996], ["Si", 0.2687, 0.4773, 0.9991], ["Si", 0.4842, 0.269, 0.9967], ["Si", 0.7744, 0.9882, 0.9993], ["Si", 0.4872, 0.7654, 0.0016], ["Si", 0.7715, 0.4697, 0.9966], ["Ba", 0.2702, 0.2694, 0.9292], ["Ba", 0.2762, 0.5416, 0.849], ["O", 0.3261, 0.4548, 0.6268], ["O", 0.006, 0.0489, 0.5694], ["Ba", 0.9964, 0.4298, 0.751], ["Ba", 0.8337, 0.4937, 0.8465], ["O", 0.6398, 0.4019, 0.8812], ["O", 0.2493, 0.0708, 0.5007], ["O", 0.7981, 0.4974, 0.5339], ["Ba", 0.6341, 0.1294, 0.4993], ["O", 0.138, 0.6139, 0.7227], ["Ba", 0.5923, 0.9386, 0.8424], ["O", 0.8643, 0.587, 0.7841], ["O", 0.0136, 0.1952, 0.768], ["O", 0.6142, 0.8968, 0.7746], ["La", 0.2123, 0.575, 0.5848], ["O", 0.3119, 0.7611, 0.5599], ["O", 0.2129, 0.5128, 0.9615], ["Ba", 0.3511, 0.04, 0.44], ["O", 0.1302, 0.1312, 0.3672], ["Ba", 0.4113, 0.0233, 0.5521], ["O", 0.94, 0.9165, 0.8163], ["O", 0.2313, 0.3422, 0.7301], ["O", 0.1285, 0.6257, 0.8923], ["O", 0.796, 0.7275, 0.4633], ["O", 0.108, 0.7943, 0.475], ["O", 0.5298, 0.9362, 0.4745], ["O", 0.6278, 0.6292, 0.3608], ["O", 0.9164, 0.3425, 0.8963], ["Ba", 0.948, 0.1482, 0.8504], ["O", 0.2311, 0.7178, 0.3924], ["O", 0.4172, 0.8657, 0.8903], ["O", 0.1739, 0.6702, 0.6423], ["O", 0.3518, 0.119, 0.6062], ["Ba", 0.7976, 0.0503, 0.5962], ["O", 0.0534, 0.3046, 0.6735], ["O", 0.8549, 0.6208, 0.8993], ["O", 0.1574, 0.4902, 0.7966], ["O", 0.3382, 0.0977, 0.7267], ["Ba", 0.8967, 0.8252, 0.874], ["O", 0.8778, 0.3732, 0.3622], ["La", 0.1689, 0.8089, 0.6911], ["Ba", 0.472, 0.2975, 0.7228], ["O", 0.6669, 0.5087, 0.6377], ["O", 0.0187, 0.5293, 0.3914], ["Ba", 0.5186, 0.98, 0.9404], ["O", 0.7718, 0.7788, 0.3886], ["La", 0.4102, 0.924, 0.7599], ["La", 0.3176, 0.5636, 0.7581], ["O", 0.5178, 0.6325, 0.4777], ["Ba", 0.5018, 0.3124, 0.606], ["Ba", 0.5096, 0.277, 0.8394], ["Ba", 0.2505, 0.9216, 0.8494], ["O", 0.38, 0.8841, 0.3675], ["O", 0.0527, 0.9223, 0.7325], ["Ba", 0.6591, 0.7892, 0.5131], ["O", 0.4654, 0.243, 0.4568], ["O", 0.4066, 0.5118, 0.7043], ["O", 0.518, 0.2205, 0.958], ["O", 0.5267, 0.0586, 0.3887], ["Ba", 0.1348, 0.209, 0.6122], ["O", 0.8315, 0.28, 0.5992], ["O", 0.3791, 0.873, 0.9945], ["Ba", 0.0152, 0.0197, 0.9475], ["La", 0.1311, 0.1392, 0.7123], ["O", 0.4498, 0.4249, 0.7881], ["Ba", 0.9356, 0.2969, 0.5379], ["La", 0.5406, 0.296, 0.4069], ["O", 0.4711, 0.498, 0.3911], ["O", 0.5816, 0.2061, 0.6665], ["La", 0.9944, 0.5255, 0.9297], ["O", 0.5223, 0.7328, 0.9622], ["O", 0.4897, 0.2679, 0.5396], ["Ba", 0.1339, 0.8702, 0.595], ["Ba", 0.3266, 0.77, 0.4942], ["O", 0.0347, 0.7335, 0.9621], ["Ba", 0.8636, 0.0053, 0.7632], ["Ba", 0.6025, 0.4375, 0.5042], ["Ba", 0.005, 0.7608, 0.4157], ["O", 0.8883, 0.3731, 0.9881], ["O", 0.7409, 0.2097, 0.3898], ["Ba", 0.9868, 0.6139, 0.503], ["O", 0.0652, 0.0097, 0.8861], ["O", 0.3768, 0.8211, 0.7034], ["Ba", 0.6229, 0.6223, 0.9088], ["O", 0.6558, 0.9858, 0.5516], ["O", 0.8733, 0.8746, 0.9912], ["Ba", 0.2358, 0.4906, 0.4166], ["O", 0.0281, 0.6764, 0.5697], ["O", 0.7454, 0.0457, 0.9616], ["O", 0.7266, 0.4931, 0.9577], ["O", 0.9629, 0.984, 0.3924], ["Ba", 0.2638, 0.7401, 0.9371], ["O", 0.8629, 0.1626, 0.4815], ["O", 0.6838, 0.7228, 0.8472], ["Ba", 0.4832, 0.6299, 0.6562], ["Ba", 0.2766, 0.3012, 0.507], ["Ba", 0.4189, 0.0277, 0.6635], ["Ba", 0.0508, 0.7396, 0.7813], ["Ba", 0.0314, 0.9966, 0.5023], ["O", 0.2534, 0.0257, 0.9606], ["Ba", 0.7389, 0.9881, 0.4173], ["O", 0.3081, 0.758, 0.7916], ["O", 0.0658, 0.2361, 0.966], ["La", 0.647, 0.6316, 0.4301], ["Ba", 0.7796, 0.3264, 0.6611], ["La", 0.2016, 0.4682, 0.6776], ["La", 0.7321, 0.2756, 0.9192], ["Ba", 0.9096, 0.3312, 0.4355], ["O", 0.3894, 0.054, 0.8121], ["O", 0.3731, 0.371, 0.9892], ["O", 0.1011, 0.4312, 0.4703], ["O", 0.725, 0.118, 0.8764], ["Ba", 0.2378, 0.2501, 0.7935], ["O", 0.1393, 0.3888, 0.5617], ["O", 0.3087, 0.2748, 0.3892], ["O", 0.3073, 0.3202, 0.866], ["Ba", 0.8468, 0.5383, 0.5947], ["O", 0.167, 0.0068, 0.6619], ["O", 0.6864, 0.4284, 0.439], ["Ba", 0.6531, 0.668, 0.7857]]}, "structure_after_r2scan": {"lattice_angstrom": [[10.88, 0.0, 0.0], [0.0, 10.88, 0.0], [0.0, 0.0, 38.527]], "sites_fractional": [["Si", 0.0216, 0.0243, 0.3552], ["Si", 0.2343, 0.2267, 0.3542], ["Si", 0.9767, 0.4784, 0.3529], ["Si", 0.2734, 0.7722, 0.356], ["Si", 0.4765, 0.9855, 0.3544], ["Si", 0.7739, 0.2636, 0.3504], ["Si", 0.5137, 0.5254, 0.3508], ["Si", 0.7281, 0.7317, 0.3511], ["Si", 0.1273, 0.3748, 0.3196], ["Si", 0.3714, 0.1221, 0.3174], ["Si", 0.1266, 0.8763, 0.3206], ["Si", 0.3721, 0.6325, 0.3175], ["Si", 0.6218, 0.373, 0.3185], ["Si", 0.8818, 0.1234, 0.3168], ["Si", 0.6223, 0.88, 0.3188], ["Si", 0.8751, 0.6251, 0.3179], ["Si", 0.0037, 0.2523, 0.2822], ["Si", 0.2474, 0.9972, 0.2823], ["Si", 0.0023, 0.7519, 0.2836], ["Si", 0.2495, 0.5006, 0.2832], ["Si", 0.4982, 0.2483, 0.2828], ["Si", 0.7506, 0.0004, 0.2828], ["Si", 0.5011, 0.753, 0.2821], ["Si", 0.7488, 0.4991, 0.2825], ["Si", 0.125, 0.125, 0.2471], ["Si", 0.375, 0.375, 0.2471], ["Si", 0.125, 0.625, 0.2471], ["Si", 0.375, 0.875, 0.2471], ["Si", 0.625, 0.125, 0.2471], ["Si", 0.875, 0.375, 0.2471], ["Si", 0.625, 0.625, 0.2471], ["Si", 0.875, 0.875, 0.2471], ["Si", 0.0, 0.0, 0.2118], ["Si", 0.25, 0.25, 0.2118], ["Si", 0.0, 0.5, 0.2118], ["Si", 0.25, 0.75, 0.2118], ["Si", 0.5, 0.0, 0.2118], ["Si", 0.75, 0.25, 0.2118], ["Si", 0.5, 0.5, 0.2118], ["Si", 0.75, 0.75, 0.2118], ["Si", 0.125, 0.375, 0.1765], ["Si", 0.375, 0.125, 0.1765], ["Si", 0.125, 0.875, 0.1765], ["Si", 0.375, 0.625, 0.1765], ["Si", 0.625, 0.375, 0.1765], ["Si", 0.875, 0.125, 0.1765], ["Si", 0.625, 0.875, 0.1765], ["Si", 0.875, 0.625, 0.1765], ["Si", 0.0, 0.25, 0.1412], ["Si", 0.25, 0.0, 0.1412], ["Si", 0.0, 0.75, 0.1412], ["Si", 0.25, 0.5, 0.1412], ["Si", 0.5, 0.25, 0.1412], ["Si", 0.75, 0.0, 0.1412], ["Si", 0.5, 0.75, 0.1412], ["Si", 0.75, 0.5, 0.1412], ["Si", 0.125, 0.125, 0.1059], ["Si", 0.375, 0.375, 0.1059], ["Si", 0.125, 0.625, 0.1059], ["Si", 0.375, 0.875, 0.1059], ["Si", 0.625, 0.125, 0.1059], ["Si", 0.875, 0.375, 0.1059], ["Si", 0.625, 0.625, 0.1059], ["Si", 0.875, 0.875, 0.1059], ["Si", 0.0025, 0.9999, 0.0705], ["Si", 0.2507, 0.2485, 0.0712], ["Si", 0.9979, 0.5043, 0.0704], ["Si", 0.249, 0.7483, 0.0697], ["Si", 0.5008, 0.0017, 0.0706], ["Si", 0.7502, 0.2476, 0.0702], ["Si", 0.5018, 0.4979, 0.0695], ["Si", 0.7498, 0.7491, 0.0698], ["Si", 0.1285, 0.3788, 0.0378], ["Si", 0.3752, 0.1261, 0.0351], ["Si", 0.1225, 0.8738, 0.0338], ["Si", 0.3733, 0.621, 0.034], ["Si", 0.6247, 0.3681, 0.0337], ["Si", 0.8809, 0.1268, 0.0352], ["Si", 0.6268, 0.8792, 0.035], ["Si", 0.869, 0.6211, 0.0328], ["Si", 0.9945, 0.2735, 0.0019], ["Si", 0.272, 0.9827, 0.0001], ["Si", 0.9747, 0.7674, 0.999], ["Si", 0.2649, 0.4744, 0.999], ["Si", 0.479, 0.2648, 0.998], ["Si", 0.7715, 0.9883, 0.0], ["Si", 0.4845, 0.7666, 0.0021], ["Si", 0.7681, 0.4678, 0.998], ["Ba", 0.2649, 0.2593, 0.9312], ["Ba", 0.2622, 0.5219, 0.8501], ["O", 0.2638, 0.4006, 0.6285], ["O", 0.9736, 0.0226, 0.569], ["Ba", 0.9655, 0.3918, 0.7545], ["Ba", 0.7959, 0.4796, 0.8473], ["O", 0.6111, 0.3857, 0.8844], ["O", 0.2164, 0.0562, 0.499], ["O", 0.7727, 0.4544, 0.5307], ["Ba", 0.611, 0.1058, 0.501], ["O", 0.1007, 0.5901, 0.7251], ["Ba", 0.6074, 0.8939, 0.8394], ["O", 0.8295, 0.5553, 0.7818], ["O", 0.9749, 0.1652, 0.7764], ["O", 0.59, 0.8606, 0.7718], ["La", 0.1685, 0.5423, 0.5867], ["O", 0.2697, 0.7184, 0.5607], ["O", 0.2077, 0.505, 0.961], ["Ba", 0.335, 0.0266, 0.4401], ["O", 0.1268, 0.1276, 0.3664], ["Ba", 0.3798, 0.0078, 0.5507], ["O", 0.8614, 0.9072, 0.8205], ["O", 0.1945, 0.3111, 0.7332], ["O", 0.1133, 0.6284, 0.8901], ["O", 0.7756, 0.7099, 0.4667], ["O", 0.0855, 0.7685, 0.4754], ["O", 0.4868, 0.9176, 0.4819], ["O", 0.6243, 0.6243, 0.3606], ["O", 0.8954, 0.3376, 0.8982], ["Ba", 0.9116, 0.121, 0.8487], ["O", 0.2243, 0.7148, 0.3918], ["O", 0.4192, 0.8424, 0.8915], ["O", 0.1538, 0.6433, 0.6447], ["O", 0.3154, 0.0875, 0.607], ["Ba", 0.7704, 0.0249, 0.599], ["O", 0.0085, 0.2725, 0.6788], ["O", 0.8355, 0.6123, 0.9003], ["O", 0.1293, 0.4703, 0.7989], ["O", 0.3047, 0.0651, 0.7262], ["Ba", 0.9399, 0.7871, 0.8742], ["O", 0.8738, 0.3706, 0.3618], ["La", 0.1394, 0.7812, 0.6926], ["Ba", 0.4329, 0.2679, 0.7251], ["O", 0.6176, 0.4777, 0.6358], ["O", 0.0173, 0.521, 0.3913], ["Ba", 0.5233, 0.9722, 0.9378], ["O", 0.7654, 0.7728, 0.3901], ["La", 0.3856, 0.8973, 0.7605], ["La", 0.2836, 0.5372, 0.7594], ["O", 0.4924, 0.6126, 0.4759], ["Ba", 0.462, 0.284, 0.6078], ["Ba", 0.4969, 0.2472, 0.842], ["Ba", 0.2569, 0.9019, 0.8511], ["O", 0.3755, 0.8798, 0.3671], ["O", 0.0178, 0.8923, 0.7347], ["Ba", 0.629, 0.7706, 0.5142], ["O", 0.4575, 0.2261, 0.4572], ["O", 0.365, 0.4802, 0.7044], ["O", 0.5108, 0.2129, 0.9595], ["O", 0.5217, 0.0495, 0.3903], ["Ba", 0.1042, 0.1855, 0.6142], ["O", 0.8039, 0.2552, 0.6007], ["O", 0.3764, 0.8734, 0.9934], ["Ba", 0.0055, 0.0194, 0.9457], ["La", 0.0974, 0.1073, 0.7152], ["O", 0.4221, 0.3985, 0.7869], ["Ba", 0.9055, 0.2589, 0.5384], ["La", 0.5304, 0.2837, 0.4065], ["O", 0.4661, 0.4889, 0.3895], ["O", 0.5528, 0.1734, 0.6682], ["La", 0.9714, 0.5096, 0.9301], ["O", 0.5237, 0.732, 0.9632], ["O", 0.4571, 0.2435, 0.5407], ["Ba", 0.101, 0.8422, 0.5955], ["Ba", 0.3018, 0.7464, 0.4951], ["O", 0.0251, 0.7302, 0.9609], ["Ba", 0.8237, 0.979, 0.7621], ["Ba", 0.57, 0.4128, 0.5018], ["Ba", 0.9961, 0.7484, 0.4146], ["O", 0.8889, 0.3758, 0.9902], ["O", 0.733, 0.2067, 0.3876], ["Ba", 0.9601, 0.5884, 0.5038], ["O", 0.0552, 0.9902, 0.8837], ["O", 0.348, 0.7893, 0.7035], ["Ba", 0.6022, 0.6106, 0.9098], ["O", 0.628, 0.9635, 0.5544], ["O", 0.8708, 0.876, 0.9907], ["Ba", 0.2319, 0.4866, 0.4172], ["O", 0.9863, 0.6451, 0.5744], ["O", 0.7416, 0.0477, 0.9624], ["O", 0.7244, 0.4872, 0.9586], ["O", 0.9634, 0.9749, 0.391], ["Ba", 0.2545, 0.7303, 0.9386], ["O", 0.834, 0.1241, 0.4746], ["O", 0.6404, 0.6636, 0.8424], ["Ba", 0.4327, 0.6031, 0.6565], ["Ba", 0.2447, 0.2843, 0.5068], ["Ba", 0.3861, 0.9978, 0.664], ["Ba", 0.0137, 0.7088, 0.7811], ["Ba", 0.0037, 0.9695, 0.5008], ["O", 0.2422, 0.0227, 0.9603], ["Ba", 0.7459, 0.9921, 0.417], ["O", 0.2777, 0.737, 0.7917], ["O", 0.058, 0.2334, 0.9659], ["La", 0.6345, 0.6196, 0.4305], ["Ba", 0.7423, 0.3012, 0.6622], ["La", 0.1587, 0.4364, 0.6806], ["La", 0.7106, 0.2635, 0.9219], ["Ba", 0.8968, 0.3203, 0.4351], ["O", 0.3779, 0.0343, 0.8107], ["O", 0.372, 0.3704, 0.9897], ["O", 0.0856, 0.4168, 0.4691], ["O", 0.6811, 0.11, 0.8792], ["Ba", 0.2121, 0.2271, 0.7991], ["O", 0.0996, 0.3612, 0.5597], ["O", 0.301, 0.2722, 0.3894], ["O", 0.289, 0.2964, 0.8661], ["Ba", 0.7981, 0.5043, 0.5924], ["O", 0.1307, 0.9807, 0.6645], ["O", 0.6733, 0.4171, 0.4389], ["Ba", 0.6136, 0.623, 0.7809]]}, "definitions": "The barrier for holes is the channel's valence edge less the insulator's, and that for electrons is the insulator's conduction edge less the channel's. By our own rule, the glass's valence edge passes over one filled level for every 20 anions, which in oxides usually puts it 0.2 to 0.7 eV under the highest, and with nitrogen can put it further. Its conduction edge passes over up to as many empty levels that are spread over fewer than ten atoms.", "run_times": ["r²SCAN and HSE06 on the channel's crystal in our DFT code (8 atoms): 26 s on 16 vCPUs (Intel Xeon).", "melt, quench and vibrations of the glass with PET-MAD, 6 runs (84 atoms): 1,101 to 1,841 s each on 4 vCPUs (AMD EPYC).", "r²SCAN relaxation of the glass in our DFT code, 6 runs (84 atoms): 346 to 811 s each on 16 vCPUs (AMD EPYC, Intel Xeon).", "levels of the glass in our DFT code, once with HSE06 and twice with dielectric-dependent PBE0, 6 runs (84 atoms): 245 to 793 s each on 16 vCPUs (AMD EPYC, Intel Xeon).", "melt and quench of the insulator on the channel with PET-MAD, 10 runs (209 atoms): 511 to 1,173 s each on 16 vCPUs (AMD EPYC, Intel Xeon).", "r²SCAN relaxation of the stack in our DFT code, 10 runs (209 atoms): 166 to 552 s each on 16 vCPUs (AMD EPYC, Intel Xeon)."]}